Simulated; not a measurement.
{"formula": "SrGaAl3O7", "space_group": "C2/c", "property": "random alloy", "of": {"alloy": "Sr(Ga1-xAlx)4O7", "x": 0.75}, "method": {"name": "r²SCAN on a special quasirandom cell of 120 atoms, at 0 K and without the entropy of mixing; the gap is HSE06's without spin–orbit coupling, self-consistent on one k-point, plus what a dense mesh adds in the end members, and with degenerate band edges averaged", "program": "The DFT code, and icet 4.0 for the arrangement", "known_error": "In our tests on crystals other than halides to which it gave 4 to 6 eV, HSE06 missed 14 measured band gaps by 0.4 eV on average, nearly always too narrow, and 28 edges of absorption by as much, either way; in 15 alloys, mostly of tetrahedral semiconductors, its bowing was 0.2 eV off on average."}, "notes": ["The distances are means over each shared site's 4 nearest atoms.", "Ga is spread evenly over 2 kinds of site, though real atoms may prefer one."], "caution": "Some of these results are doubtful; see the notes after them.", "values": {"band_gap_eV": 5.19, "band_gap_with_spin_orbit_eV": 5.19, "gap_type": null, "valence_top_at": "Γ", "conduction_bottom_at": "Γ", "bowing_at_this_x_eV": 0.34, "end_members_gaps_in_this_structure_eV": {"SrGa4O7": 4.36, "SrAl4O7": 5.55}, "mixing_energy_meV_per_atom": 2.4, "interaction_parameter_eV_per_shared_site": 0.038, "formation_energy_eV_per_atom": -3.061, "density_g_per_cm3": 3.63, "volume_Å3_per_atom": 13.37, "volume_above_vegards_law_percent": 0.0, "mean_nearest_neighbour_distances_Å": {"Ga–O": 1.84, "Al–O": 1.76}}, "structure": {"cell": {"a": 13.165, "b": 9.077, "c": 5.589, "beta": 106.08}, "sites": [["Sr", "4e", 0, 0.1887, 0.25], [{"Ga": 0.25, "Al": 0.75}, "8f", 0.121, 0.44, 0.764], [{"Ga": 0.25, "Al": 0.75}, "8f", 0.1685, 0.0871, 0.7949], ["O", "4e", 0, 0.4727, 0.25], ["O", "8f", 0.1183, 0.0398, 0.0471], ["O", "8f", 0.1239, 0.2588, 0.6643], ["O", "8f", 0.19, 0.4432, 0.0966]], "relaxed_in": "r²SCAN", "starting_structure": "one between the relaxed SrGa4O7 and SrAl4O7, both begun in the structure of SrGa4O7, which is a measured one from the Crystallography Open Database"}, "ground_state": {"method": "r²SCAN", "program": "dft", "energy_above_hull_meV_per_atom": 22}, "notes_on_the_results": {"notes": ["The direct and indirect gaps are too close to tell which is the smaller.", "Among measured and predicted phases the hull is of Sr2Al6O11 (Pnnm), SrGa3Al9O19 (P6_3/mmc) and SrGa2O4 (P2_1/c), and lies 20 meV per atom below the end members in this structure, from which the mixing energy is taken.", "The structure is the supercell's average, in SrGa4O7's symmetry, and the atoms lie up to 0.13 Å from its sites. A learned potential took the relaxation's first steps, and DFT finished it.", "The formation energy is relative to fcc Sr (ferromagnetic in r²SCAN, unlike the real metal; the moments lower that metal by about 8 meV per Sr atom), α-Ga, fcc Al and O₂ molecules."]}, "run_times": {"this_property": ["r²SCAN single point, 2 runs (24 atoms): 22 s (135 k-points) and 49 s (32 k-points, spin-polarised) on 4 vCPUs (AMD EPYC).", "r²SCAN relaxation (24 atoms, 32 k-points, 4 steps): 25 s on 4 vCPUs (Intel Xeon 6975P-C).", "r²SCAN single point with band energies, 2 runs (24 atoms, 32 k-points): 12 s (bands at 13 k-points) and 27 s (bands at 62 k-points) on 4 vCPUs (AMD EPYC).", "The learned potential PET-MAD, first guess at the structure, which DFT may not use (24 atoms): 15 s on 4 vCPUs (AMD EPYC).", "r²SCAN single point, 3 runs (24 atoms): from 13 s (40 k-points) to 23 s (32 k-points, spin-polarised) on 4 vCPUs (AMD EPYC), summing to 54 s.", "r²SCAN single point (24 atoms, 135 k-points): 14 s on 16 vCPUs (AMD EPYC).", "r²SCAN relaxation, 2 runs: 10 s (24 atoms, 32 k-points, 5 steps) and 45 s (120 atoms, 2×2×2 k-mesh, 4 steps) on 16 vCPUs (AMD EPYC).", "r²SCAN single point with band energies, 2 runs: 11 s (24 atoms, 32 k-points, bands at 78 k-points) and 18 s (120 atoms, 1 k-point, bands at 3 k-points) on 16 vCPUs (AMD EPYC).", "r²SCAN single point with band energies, 3 runs (24 atoms): from 8 s (5 k-points, bands at 2 k-points) to 11 s (32 k-points, bands at 5 k-points) on 4 vCPUs (AMD EPYC), summing to 28 s.", "The learned potential PET-MAD, relaxations of the shaken end members, with the choice of their supercell (120 atoms): 85 s on 4 vCPUs (AMD EPYC).", "HSE06 single point with band energies, 4 runs (24 atoms, bands at 2 k-points): from 18 s (24 k-points) to 29 s (5 k-points) on 16 vCPUs (AMD EPYC), summing to 85 s.", "icet and the learned potential PET-MAD, search for a special quasirandom structure, and its relaxation to start DFT from (120 atoms): 63 s on 4 vCPUs (AMD EPYC).", "r²SCAN+SOC single point with band energies, 2 runs (24 atoms, 5 k-points, bands at 2 k-points): 16 to 21 s each on 4 vCPUs (AMD EPYC).", "HSE06 single point with unfolded bands (120 atoms, 1 k-point, bands at 2 k-points): 15 min on 16 vCPUs (AMD EPYC).", "Together these used 5.4 vCPU-hours.", "Its runs, timed or not, include those on its pure end members."]}}